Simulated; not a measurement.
{"formula": "Ba3Ag2In3", "space_group": "C2/m", "property": "Bader charges", "method": {"name": "r²SCAN, with Bader's analysis of the density", "program": "our DFT code", "known_error": "In our tests on over 100 crystals, our DFT code's and VASP's mean charges of an element differed by 0.01 e in the median, and by about 0.3 e at most, in perchlorates, where our DFT code's match a calculation with all the electrons."}, "notes": ["Sites are numbered by element in the order of the structure's list, and are given only where an element's atoms differ by 0.05 e or more.", "A Bader charge is not an oxidation state: in a salt it's usually smaller, and in an alloy it also counts how the atoms share the space.", "Our own script averages the atoms' charges, and gives any maximum of the density on a bond between two like atoms of a non-metal or metalloid to those atoms.", "Electrons between the atoms, as in an electride, count as an atom's unless the density has a maximum there."], "values": {"mean_charges_e": {"Ba": 1.18, "Ag": -0.69, "In": -0.72}, "charges_of_unlike_sites_e": {"In1": -1.04, "In2": -0.56}, "mean_basin_volumes_Å3": {"Ba": 31.3, "Ag": 27.6, "In": 40.7}}, "structure": {"cell": {"a": 19.343, "b": 4.723, "c": 6.052, "beta": 101.37}, "sites": [["Ba", "2a", 0, 0, 0], ["Ba", "4i", 0.1518, 0, 0.5699], ["Ag", "4i", 0.2252, 0, 0.0995], ["In", "2d", 0, 0.5, 0.5], ["In", "4i", 0.355, 0, 0.9224]], "relaxed_in": "r²SCAN", "starting_structure": "a calculated one from the Alexandria database"}, "ground_state": {"method": "r²SCAN", "program": "our DFT code", "energy_above_hull_meV_per_atom": 78, "magnetic_order": "none"}, "run_times": {"this_property": ["Our DFT code, r²SCAN single point with Bader charges (8 atoms, 360 k-points): 14 s on 16 vCPUs (Intel Xeon)."]}}